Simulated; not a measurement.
{"material": "amorphous InGaZnO₄", "defect": "interstitial Al", "method": "These results are calculated by density functional theory, in the hybrid HSE06 unless a key names another functional. The film is modelled by 6 periodic cells, with no surface, which were chosen from 8 for a low energy and a wide gap. First the learned potential PET-MAD-S 1.6 quenched them from the melt at about 60 K/ps, with springs to keep hot anions from pairing. r²SCAN then aged each by keeping whichever of over 100 local disturbances lowered it, and r²SCAN+rVV10 relaxed it to zero stress. Plain r²SCAN then relaxed its atoms once more. Each site is a random hollow of a cell. The film only relaxes about the defect, and isn't melted or annealed with it, so an impurity that was there during growth may be bonded otherwise. The search can move the defect by a bond or more, and to another place at each charge. Our plane-wave PAW DFT code relaxed each charge at fixed volume and spin, first in r²SCAN (500 eV) from distorted starts and from the neighbouring charges' structures, and then in HSE06 (450 eV) from the best of those, at the k-point (¼, ¼, ¼), with Γ too for the band edges. Spin–orbit coupling and zero-point motion are left out. Charged cells have Kumagai and Oba's correction, and vertical levels that of Gake et al., both in our own code, with the film's dielectric constants from perturbation theory in r²SCAN, at Γ in one to three of its cells.", "known_error": "In our tests, mostly on vacancies, H and main-group guests in oxides and nitrides, a site's thermodynamic level in HSE06 moved by 0.05 eV in VASP at the same structures (root mean square), by 0.2 in a cell four times as large, and by 0.2 with 60% more starts, which moved a mean of six sites by 0.1. Most hardly moved, and a few by 1 eV or more. Those starts moved HSE06's vertical levels by 0.4 eV, and formation energies in both HSE06 and r²SCAN by 0.2, apart from two sites in Si₃N₄. Where we compared them, HSE06's gaps of such cells lay from about 1.5 eV under measured ones (SiO₂ and AlN) to about 1 over (Nb₂O₅), so whether a level near an edge is in a real film's gap isn't settled.", "check_against_measurements": "In HSE06, eleven vertical levels in amorphous oxides were 0.9 eV from measured absorption, photoemission and detrapping energies (root mean square), which misses our bar of 0.6, though an absorption also has the attraction that these leave out. The error in a change was 1.2 eV, against 2.1 for predicting none. HSE06's thermodynamic levels in two silicate glasses failed against redox potentials in melts: under 80% of pairs were in order, and changes were worse than predicting none. A melt compensates each charge and these cells don't, and the errors follow the defect's charge, by about 1 eV for each unit.", "definitions": "A level is the Fermi level at which two relaxed charges are equal in energy, whatever barrier lies between them. A vertical level keeps the atoms of its first charge, and has no attraction between electron and hole. Each method's edges are its own highest filled and lowest empty levels of the same cell with nothing added. They can be tail states, and they and the film's own traps can lie on the miscoordinated atoms that a fast quench leaves. U is the level at which a charge gains an electron less that at which it loses one. It is given only at sites where every carrier is on or beside the defect, and the spin on the Al changes in both steps with no bond between anions made or broken, so its mean needn't be the difference of the mean levels. A carrier counts as spread if under about half of it lies in a sphere of 15 atoms' volume. So small a cell can't hold a shallow, hydrogen-like state. A state with no unpaired electron is spin-restricted. Each method has its own state of each charge, which is the lowest that it found, except that one with a spread carrier has to be 0.7 eV lower to count, and one with a carrier trapped elsewhere 0.5 eV. Charges that weren't tried can be lower, as the film itself can trap further carriers. A bond is any contact within 0.45 Å of the covalent radii's sum that no third atom bridges at over 80°. Formation energies have the Fermi level at the method's own valence edge, and exchange atoms with fcc Al. They leave out what the glass itself gained, where undoing the defect shows a gain. If the Al held all the change, its formal valence would be the charge. An atom's spin or share is that in its Voronoi cell.", "charges_tried": ["+3", "+2", "+1"], "site": "6 of 6", "place_angstrom": [3.53, 9.95, 4.37], "the_host_cells_atoms_by_number_of_bonds_in_r2scan": {"Ga": {"4": 10, "5": 4, "6": 1}, "In": {"5": 8, "6": 7}, "O": {"3": 29, "4": 31}, "Zn": {"3": 1, "4": 10, "5": 4}}, "structure_before_relaxing_made_from_the_r2scan_host": {"lattice_angstrom": [[10.852, 0.009, 0.116], [0.005, 11.096, 0.023], [0.115, 0.02, 10.898]], "positions_angstrom": {"Ga1": [1.98, 8.16, 0.97], "Ga2": [5.51, 4.21, 3.62], "Ga3": [10.78, 1.68, 2.45], "Ga4": [3.16, 4.22, 8.77], "Ga5": [2.85, 0.72, 4.8], "Ga6": [7.01, 8.14, 6.9], "Ga7": [9.15, 3.21, 10.74], "Ga8": [-0.01, 5.17, 2.72], "Ga9": [3.76, 7.09, 9.47], "Ga10": [5.55, 5.18, 7.57], "Ga11": [4.86, 7.73, 2.02], "Ga12": [4.9, 6.99, 5.09], "Ga13": [1.64, 10.48, 9.37], "Ga14": [3.97, 1.52, 7.95], "Ga15": [0.06, 2.41, 5.04], "In16": [0.74, 5.44, 10.12], "In17": [9.33, 0.13, 10.84], "In18": [3.83, 9.48, 6.91], "In19": [6.89, 8.58, 10.39], "In20": [1.81, 6.89, 6.87], "In21": [9.7, 8.4, 8.48], "In22": [9.42, 7.43, 0.89], "In23": [0.25, 2.29, 8.01], "In24": [10.63, 9.72, 3.07], "In25": [7.03, 9.74, 2.78], "In26": [8.84, 0.07, 5.67], "In27": [7.78, 1.88, 2.81], "In28": [2.65, 11.22, 1.82], "In29": [6.36, 1.34, 10.68], "In30": [6.59, 5.05, 0.94], "O31": [7.24, 0.03, 4.24], "O32": [2.4, 2.44, 8.46], "O33": [6.36, 2.83, 1.26], "O34": [9.89, 6.07, 4.13], "O35": [5.69, 9.21, 1.35], "O36": [6.45, 10.56, 9.72], "O37": [4.61, 5.48, 9.2], "O38": [4.25, 0.77, 0.54], "O39": [7.52, 0.29, 1.38], "O40": [4.84, 8.38, 10.06], "O41": [3.23, 7.75, 5.34], "O42": [2.32, 6.85, 10.66], "O43": [8.4, 1.73, 9.76], "O44": [2.53, 4.11, 10.57], "O45": [-0.14, 0.96, 6.41], "O46": [4.26, 1.05, 6.19], "O47": [8.71, 8.5, 2.8], "O48": [10.74, 3.49, 9.83], "O49": [7.59, 7.55, 8.59], "O50": [2.96, 8.03, 8.11], "O51": [9.97, 6.67, 9.68], "O52": [7.92, 4.44, 10.33], "O53": [2.38, 10.36, 5.8], "O54": [7.41, 1.24, 6.77], "O55": [4.79, 6.08, 1.21], "O56": [9.07, 9.21, 10.45], "O57": [1.63, 5.49, 5.31], "O58": [1.62, 2.02, 1.53], "O59": [10.26, 9.62, 5.09], "O60": [10.41, 0.04, 1.59], "O61": [4.02, 0.57, 3.37], "O62": [1.85, 5.41, 2.53], "O63": [0.33, 8.14, 1.71], "O64": [2.05, 2.44, 4.96], "O65": [2.31, 9.88, 11.06], "O66": [9.35, 2.55, 1.52], "O67": [4.03, 3.65, 2.54], "O68": [5.84, 9.59, 6.77], "O69": [3.09, 8.12, 2.42], "O70": [3.36, 10.88, 8.65], "O71": [6.24, 2.58, 4.07], "O72": [5.53, 6.85, 6.8], "O73": [7.85, 7.39, 5.49], "O74": [10.42, 3.55, 6.54], "O75": [10.58, 7.14, 6.85], "O76": [5.79, 7.75, 3.66], "O77": [4.19, 3.95, 7.16], "O78": [1.3, 11.23, 3.43], "O79": [8.48, 9.68, 7.24], "O80": [10.24, 5.44, 1.14], "O81": [9.61, 1.44, 4.08], "O82": [7.25, 4.56, 7.67], "O83": [7.41, 6.98, 0.69], "O84": [0.5, 0.83, 9.68], "O85": [4.46, 5.23, 4.71], "O86": [0.61, 9.52, 8.22], "O87": [7.01, 5.08, 3.0], "O88": [1.76, 5.32, 8.25], "O89": [5.48, 2.07, 8.86], "O90": [0.21, 3.41, 3.37], "Zn91": [6.93, 10.81, 7.91], "Zn92": [4.45, 10.25, 10.31], "Zn93": [3.23, 5.01, 1.14], "Zn94": [7.74, 6.73, 3.68], "Zn95": [10.51, 5.32, 5.87], "Zn96": [1.59, 2.38, 10.54], "Zn97": [7.19, 2.69, 8.01], "Zn98": [9.67, 7.8, 5.23], "Zn99": [2.2, 3.36, 3.05], "Zn100": [2.99, 4.13, 5.66], "Zn101": [5.96, 1.13, 5.34], "Zn102": [0.63, 10.22, 6.4], "Zn103": [4.82, 1.91, 2.2], "Zn104": [8.26, 5.74, 8.96], "Zn105": [2.43, 6.71, 3.83], "Al106": [3.53, 9.95, 4.37]}}, "gap_in_hse06_ev": 2.77, "gap_in_r2scan_ev": 1.54, "levels": [{"charges": "+3/+2", "above_valence_edge_in_hse06_ev": null, "below_conduction_edge_in_hse06_ev": null, "notes_on_hse06": ["Here there is no value, as a carrier is spread over the cell at charge +2."]}, {"charges": "+2/+1", "above_valence_edge_in_hse06_ev": null, "below_conduction_edge_in_hse06_ev": null, "notes_on_hse06": ["Here there is no value, as a carrier is spread over the cell at charge +2 and +1."]}], "states_in_hse06": [{"charge": "+3", "unpaired_electrons": 0, "lowest_of_the_charges_tried_at_fermi_levels": "throughout the gap", "formation_energy_in_r2scan_ev": -9.45, "correction_included_in_hse06_ev": 1.43, "bonds_of_the_added_Al": "O at 1.77, O at 1.80, O at 1.87, O at 1.95, O at 1.97 Å", "unpaired_electrons_tried_in_either_method": [0], "starts": {"HSE06": 1, "r²SCAN": 6}, "largest_force_ev_per_angstrom": 0.022, "relaxed_positions_of_atoms_that_moved_over_0.15_angstrom": {"Ga3": [10.55, 1.8, 2.53], "Ga4": [3.28, 4.11, 8.89], "Ga5": [3.22, 0.76, 5.06], "Ga12": [5.04, 7.05, 4.98], "Ga14": [4.01, 1.43, 8.08], "Ga15": [0.21, 2.31, 5.19], "In16": [0.63, 5.45, 10.26], "In18": [3.93, 9.27, 7.2], "In20": [1.51, 6.65, 7.18], "In23": [0.3, 2.24, 8.15], "In24": [10.44, 9.6, 3.0], "In27": [7.41, 1.92, 2.66], "O31": [7.35, 0.12, 4.16], "O33": [6.21, 2.93, 1.03], "O35": [5.63, 9.26, 1.2], "O38": [4.12, 0.81, 0.47], "O40": [4.84, 8.43, 9.68], "O41": [3.34, 7.91, 4.99], "O42": [2.36, 6.77, 10.82], "O43": [8.52, 1.71, 9.87], "O44": [2.98, 3.75, 10.76], "O45": [0.04, 0.89, 6.56], "O46": [4.46, 1.17, 6.31], "O48": [10.85, 3.4, 10.07], "O50": [2.93, 7.73, 8.05], "O53": [2.6, 10.2, 5.73], "O55": [4.76, 6.14, 1.07], "O57": [1.64, 5.41, 5.53], "O58": [1.52, 1.89, 1.74], "O60": [10.32, 0.12, 1.73], "O61": [3.93, -0.17, 3.59], "O63": [0.22, 8.09, 1.57], "O64": [2.18, 2.31, 4.93], "O66": [9.13, 2.67, 1.69], "O69": [3.2, 8.24, 2.41], "O74": [10.55, 3.48, 6.65], "O75": [10.39, 6.97, 6.93], "O76": [5.84, 7.87, 3.54], "O78": [1.58, 10.08, 3.17], "O81": [9.97, 1.27, 4.23], "O85": [4.39, 5.34, 4.6], "O87": [6.87, 5.13, 2.88], "O88": [1.78, 5.16, 8.58], "Zn93": [3.1, 5.21, 1.19], "Zn95": [10.36, 5.18, 5.84], "Zn96": [1.59, 2.3, 10.69], "Zn101": [6.16, 1.21, 5.38], "Zn103": [4.25, 2.7, 0.89], "Zn105": [2.56, 6.33, 4.06], "Al106": [2.97, 9.36, 3.99]}}, {"charge": "+2", "unpaired_electrons": 1, "carriers": "some spread over the cell", "bonds_of_the_added_Al": "O at 1.77, O at 1.80, O at 1.87, O at 1.96, O at 1.96 Å", "atoms_with_most_spin": [{"atom": "In23", "spin": 0.03, "from_the_added_atom_angstrom": 6.3, "bonds": "O at 2.11, O at 2.12, O at 2.17, O at 2.20, O at 2.23 Å"}], "unpaired_electrons_tried_in_either_method": [1], "starts": {"HSE06": 2, "r²SCAN": 18}, "largest_force_ev_per_angstrom": 0.026, "relaxed_positions_of_atoms_that_moved_over_0.15_angstrom": {"Ga3": [10.56, 1.81, 2.52], "Ga4": [3.29, 4.11, 8.88], "Ga5": [3.23, 0.77, 5.05], "Ga12": [5.05, 7.05, 4.98], "Ga14": [4.02, 1.43, 8.08], "Ga15": [0.21, 2.31, 5.18], "In16": [0.64, 5.45, 10.26], "In18": [3.92, 9.27, 7.17], "In20": [1.5, 6.66, 7.18], "In24": [10.44, 9.6, 3.0], "In27": [7.41, 1.93, 2.66], "O31": [7.34, 0.14, 4.16], "O33": [6.21, 2.93, 1.04], "O35": [5.62, 9.27, 1.2], "O40": [4.85, 8.42, 9.7], "O41": [3.37, 7.93, 5.01], "O42": [2.36, 6.77, 10.81], "O44": [2.98, 3.76, 10.75], "O45": [0.04, 0.89, 6.55], "O46": [4.47, 1.16, 6.31], "O48": [10.86, 3.4, 10.07], "O50": [2.94, 7.72, 8.04], "O53": [2.59, 10.22, 5.72], "O54": [7.56, 1.26, 6.8], "O55": [4.76, 6.14, 1.07], "O57": [1.64, 5.43, 5.53], "O58": [1.52, 1.9, 1.74], "O60": [10.32, 0.12, 1.72], "O61": [3.94, -0.17, 3.59], "O63": [0.23, 8.09, 1.57], "O64": [2.18, 2.32, 4.93], "O66": [9.13, 2.68, 1.69], "O74": [10.55, 3.48, 6.64], "O75": [10.37, 6.96, 6.94], "O76": [5.85, 7.87, 3.54], "O78": [1.58, 10.08, 3.16], "O81": [9.97, 1.27, 4.22], "O85": [4.38, 5.35, 4.59], "O86": [0.7, 9.39, 8.17], "O87": [6.87, 5.13, 2.88], "O88": [1.78, 5.16, 8.57], "Zn93": [3.1, 5.22, 1.19], "Zn95": [10.36, 5.19, 5.84], "Zn96": [1.59, 2.3, 10.68], "Zn101": [6.17, 1.23, 5.39], "Zn103": [4.25, 2.71, 0.88], "Zn105": [2.56, 6.36, 4.06], "Al106": [2.98, 9.37, 3.99]}}, {"charge": "+1", "unpaired_electrons": 0, "carriers": "some spread over the cell", "bonds_of_the_added_Al": "O at 1.77, O at 1.81, O at 1.87, O at 1.96, O at 1.96 Å", "other_minima": [{"uncorrected_energy_over_this_in_hse06_ev": 0.78, "unpaired_electrons": 0, "carriers": "on or beside the defect"}], "unpaired_electrons_tried_in_either_method": [0, 2], "starts": {"HSE06": 2, "r²SCAN": 34}, "largest_force_ev_per_angstrom": 0.017, "relaxed_positions_of_atoms_that_moved_over_0.15_angstrom": {"Ga3": [10.55, 1.81, 2.51], "Ga4": [3.28, 4.1, 8.87], "Ga5": [3.23, 0.78, 5.04], "Ga12": [5.05, 7.05, 4.98], "Ga14": [4.02, 1.43, 8.08], "Ga15": [0.2, 2.3, 5.17], "In16": [0.63, 5.44, 10.26], "In18": [3.9, 9.27, 7.16], "In20": [1.48, 6.67, 7.18], "In24": [10.43, 9.61, 2.99], "In27": [7.4, 1.93, 2.67], "In30": [6.56, 5.1, 0.8], "O31": [7.33, 0.15, 4.16], "O33": [6.21, 2.93, 1.04], "O35": [5.61, 9.27, 1.2], "O40": [4.84, 8.4, 9.71], "O41": [3.38, 7.94, 5.02], "O42": [2.36, 6.77, 10.81], "O44": [2.97, 3.76, 10.75], "O45": [0.03, 0.88, 6.54], "O46": [4.47, 1.15, 6.31], "O48": [10.85, 3.4, 10.07], "O50": [2.95, 7.71, 8.03], "O53": [2.58, 10.23, 5.71], "O54": [7.57, 1.26, 6.81], "O55": [4.75, 6.14, 1.07], "O57": [1.62, 5.45, 5.52], "O58": [1.52, 1.9, 1.73], "O60": [10.32, 0.12, 1.7], "O61": [3.94, -0.18, 3.58], "O63": [0.23, 8.09, 1.57], "O64": [2.18, 2.33, 4.93], "O66": [9.12, 2.67, 1.68], "O74": [10.53, 3.48, 6.62], "O75": [10.34, 6.95, 6.94], "O76": [5.85, 7.87, 3.53], "O78": [1.58, 10.07, 3.15], "O81": [9.97, 1.26, 4.21], "O85": [4.36, 5.36, 4.58], "O86": [0.71, 9.37, 8.16], "O87": [6.86, 5.13, 2.88], "O88": [1.77, 5.15, 8.56], "Zn93": [3.08, 5.22, 1.18], "Zn95": [10.35, 5.18, 5.83], "Zn96": [1.58, 2.3, 10.67], "Zn101": [6.18, 1.26, 5.41], "Zn103": [4.25, 2.72, 0.86], "Zn105": [2.55, 6.37, 4.05], "Al106": [2.98, 9.37, 3.99]}}]}